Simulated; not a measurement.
{"series": "Loss of F from ZrFₙ as a radical, in the gas", "what_changes": "the number of ligands, n", "about": "These values are gathered from the members' own records, and the series may have further members that aren't given here. A pair of members is compared in the methods that have both. The methods disagree on it if two put it in opposite orders, each by more than any stated margin, and it's otherwise too close to tell if one is within that margin. Signs are counted likewise. A percentage is null where the mean size is within the margin. Agreement between methods doesn't show that they're right.", "quantities": [{"quantity": "the reaction's enthalpy at 298 K, in kJ/mol", "methods_and_checks": ["Single points, in Gaussian bases, on PBE0-D3(BJ) structures, with shared vibrational and spin–orbit terms. CCSD(T) is in a triple-zeta basis, with MP2's correction to quadruple zeta. A member may never have been made. The check that follows covers only the members that are marked as within it. On 30 measured transition metals' bond enthalpies (nearly all to F, Cl or methyl, and none of them to Zr or Hf), ωB97M-V is off by a mean of 18 kJ/mol (4.8%), and passes the marks that were set beforehand."], "members": [{"member": "ZrF4", "ωB97M-V": 651.7, "PBE0-D3(BJ)": 638.2, "r²SCAN-D4": 650.7, "ωB97M(2)": 648.6, "CCSD(T)": 650.5}, {"member": "ZrF3", "note": "In ωB97M-V the broken-symmetry singlet (a mixture of spins, with ⟨S²⟩ = 0.79 in ωB97M-V) of ZrF2 is only 8 kJ/mol higher, which is too little to be sure of its spin.", "ωB97M-V": 673.9, "PBE0-D3(BJ)": 657.8, "r²SCAN-D4": 670.2, "ωB97M(2)": 671.5, "CCSD(T)": 673.7}, {"member": "ZrF", "note": "The methods disagree on the spin of ZrF: the quartet is lower in PBE0-D3(BJ) and r²SCAN-D4. Every value is for the doublet. Zr has a degenerate ground state, whose spin–orbit lowering (about 9 kJ/mol to first order) is treated only roughly, and may be missed in part or wholly. Every method shares that error. The methods disagree on the spin of Zr: the quintet is lower in PBE0-D3(BJ) and r²SCAN-D4. Every value is for the triplet.", "ωB97M-V": 615.1, "PBE0-D3(BJ)": 613.1, "r²SCAN-D4": 627.5, "ωB97M(2)": 616.4, "CCSD(T)": 616.4}], "agreement": {"margin": 4.0, "all methods": {"on_each_member's_sign": {"agree": 3, "disagree": 0}, "on_each_pair's_order": {"agree": 3, "disagree": 0}}, "PBE0-D3(BJ) against ωB97M-V": {"on_each_member's_sign": {"agree": 3, "disagree": 0}, "on_each_pair's_order": {"agree": 3, "disagree": 0}, "mean_difference": -10.5, "mean_absolute_difference_as_percent_of_the_mean_size": 1.6, "mean_absolute_difference_in_changes_between_members_as_percent_of_their_mean_size": 24.0}, "r²SCAN-D4 against ωB97M-V": {"on_each_member's_sign": {"agree": 3, "disagree": 0}, "on_each_pair's_order": {"agree": 3, "disagree": 0}, "mean_difference": 2.57, "mean_absolute_difference_as_percent_of_the_mean_size": 0.9, "mean_absolute_difference_in_changes_between_members_as_percent_of_their_mean_size": 27.4}, "ωB97M(2) against ωB97M-V": {"on_each_member's_sign": {"agree": 3, "disagree": 0}, "on_each_pair's_order": {"agree": 3, "disagree": 0}, "mean_difference": -1.4, "mean_absolute_difference_as_percent_of_the_mean_size": 0.4, "mean_absolute_difference_in_changes_between_members_as_percent_of_their_mean_size": 7.5}, "CCSD(T) against ωB97M-V": {"on_each_member's_sign": {"agree": 3, "disagree": 0}, "on_each_pair's_order": {"agree": 3, "disagree": 0}, "mean_difference": -0.0333, "mean_absolute_difference_as_percent_of_the_mean_size": 0.1, "mean_absolute_difference_in_changes_between_members_as_percent_of_their_mean_size": 4.3}}}, {"quantity": "the length of the bond that breaks, in Å", "methods_and_checks": ["Relaxed in PBE0-D3(BJ), in the DFT code. On 33 measured gas-phase bond lengths, PBE0-D3(BJ) is off by a mean of 0.009 Å (0.5%), and passes the marks that were set beforehand."], "members": [{"member": "ZrF4", "PBE0-D3(BJ)": 1.891}, {"member": "ZrF3", "PBE0-D3(BJ)": 1.9}, {"member": "ZrF", "PBE0-D3(BJ)": 1.853}]}]}